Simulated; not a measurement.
{"formula": "Rb2SnBr6", "space_group": "Fm-3m", "property": "electronic permittivity and Born charges", "method": {"name": "HSE06 perturbation theory, with the ions held, on the structure from r²SCAN+rVV10", "program": "dft", "known_error": "In our tests of HSE06 on 19 crystals without moments, the electronic permittivity was typically 2% from the measured one, and at worst 35% too low."}, "notes": ["The indices and the reflectance, at normal incidence, hold well below the gap and above the vibrations, and the polarisability is by Clausius and Mossotti's relation.", "Tensors have x along a and y in the plane of a and b, and a Born tensor is that of the atom at its site's listed position, with a row for each direction of the field.", "The structure's stability wasn't tested in HSE06.", "The values leave out spin–orbit coupling.", "The remaining notes are on the crystal's structure and ground state.", "The gap of a halide in r²SCAN+rVV10 is typically 25 to 35% too narrow, by our tests."], "values": {"electronic_permittivity": 3.3, "refractive_index": 1.82, "principal_refractive_indices": [1.815, 1.815, 1.815], "birefringence": 0.0, "reflectance_below_the_gap": 0.084, "electronic_polarisability_Å3_per_formula_unit": 30.7, "electronic_permittivity_tensor": [[3.3, 0, 0], [0, 3.3, 0], [0, 0, 3.3]], "born_charges_e": [{"site": "Rb", "mean": 1.29}, {"site": "Sn", "mean": 3.6}, {"site": "Br", "mean": -1.03, "tensor": [[-1.62, 0, 0], [0, -0.74, 0], [0, 0, -0.74]]}]}, "structure": {"cell": {"a": 10.588}, "sites": [["Rb", "8c", 0.25, 0.25, 0.25], ["Sn", "4a", 0, 0, 0], ["Br", "24e", 0.2468, 0, 0]], "relaxed_in": "r²SCAN+rVV10", "starting_structure": "a calculated one from the Materials Project"}, "ground_state": {"method": "r²SCAN+rVV10", "program": "dft", "energy_above_hull_meV_per_atom": 0, "magnetic_order": "none"}, "run_times": {"this_property": ["HSE06 single point (9 atoms, 16 k-points): 8 s on 16 vCPUs (AMD EPYC).", "HSE06 DFPT permittivity and Born charges with their ground state (9 atoms, 16 k-points, 32-point k-mesh for the field's response in a reduced basis, 600-point k-mesh for the sum of the electric susceptibility, 2×2×2 k-mesh for the exact exchange in that response): 12 min on 16 vCPUs (AMD EPYC).", "Together these used 3.2 vCPU-hours."]}}